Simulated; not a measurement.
{"formula": "Zr5TiPd4", "space_group": "P4/mmm", "property": "plasma frequency and Fermi velocity", "method": {"name": "r²SCAN", "program": "The DFT code and BoltzTraP2 26.3.1", "known_error": "In our tests on 28 metals, its plasma frequencies missed the measured ones by 13% in the median and were mostly too high, most of all in the magnets Fe and FeSn, at 1.7 and 2.6 times the measured."}, "notes": ["BoltzTraP2 interpolated the bands from 1740 irreducible k-points. The sums over the Fermi surface are at 300 K, without spin–orbit coupling. The plasma frequency is Drude's, unscreened. All electrons are taken to have one mean free path λ, which isn't calculated. Correlations that make electrons heavier are left out.", "These are the figures of the magnetic order that is given, and can change much with that order."], "caution": "The crystal's structure or ground state is in some doubt; see the notes after the results.", "values": {"plasma_frequency_eV": 3.87, "rms_fermi_velocity_1e5_m_per_s": 3.55, "resistivity_times_mean_free_path_1e-16_ohm_m2": 12.6, "lowest_plasma_frequency_eV": 2.45, "highest_plasma_frequency_eV": 4.41, "resistivity_times_mean_free_path_along_best_axis_1e-16_ohm_m2": 9.72, "resistivity_times_mean_free_path_along_worst_axis_1e-16_ohm_m2": 31.7, "spin_polarisation_of_current_percent": -1}, "structure": {"cell": {"a": 3.218, "c": 18.218}, "sites": [["Zr", "1a", 0, 0, 0], ["Zr", "2g", 0, 0, 0.1968], ["Zr", "2g", 0, 0, 0.3943], ["Ti", "1d", 0.5, 0.5, 0.5], ["Pd", "2h", 0.5, 0.5, 0.0921], ["Pd", "2h", 0.5, 0.5, 0.2988]], "relaxed_in": "r²SCAN", "starting_structure": "a calculated one from the Alexandria database"}, "ground_state": {"method": "r²SCAN", "program": "dft", "energy_above_hull_meV_per_atom": 85, "magnetic_order": "ferromagnetic", "kind_of_order_is_decided_in_this_method": false}, "notes_on_the_results": {"notes": ["The plasma frequency is 4.41 eV in the ab plane and 2.45 along c, with a root mean square of 3.87.", "The resistivity times λ is 9.72 × 10⁻¹⁶ Ω m² in the ab plane and 31.7 along c, with a harmonic mean of 12.6.", "The mean plasma frequency is 2.72 eV for the majority spin and 2.75 eV for the minority spin, which add in squares. In these sums the two spins have 0.40 and 0.46 states per eV and atom, with root-mean-square velocities of 3.66 and 3.45 × 10⁵ m/s. With one relaxation time, the current's spin polarisation is 1%, in favour of the minority spin.", "The remaining notes are on the crystal's structure and ground state.", "The magnetic order is undecided, since the runs disagree on how the lowest states rank. DFT often gives a metal weak moments that the real one lacks, so this one's may not be real."]}, "run_times": {"this_property": ["r²SCAN single point with band energies, 13 runs (10 atoms, 484 k-points, spin-polarised): from 13 s (bands at 56 k-points) to 42 s (bands at 132 k-points) on 16 vCPUs, summing to 6.0 min.", "BoltzTraP2, band interpolation and Boltzmann transport, 5 runs (10 atoms): from 5 s (20 bands, 56 irreducible k-points) to 28 s (21 bands, 1,740 irreducible k-points) on 4 vCPUs (Intel Xeon), summing to 57 s.", "Together these used 1.7 vCPU-hours."]}}